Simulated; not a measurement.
{"formula": "Li4Ga3Si3O12Cl", "space_group": "P-43n", "property": "orbital make-up of the electronic states", "method": {"name": "r²SCAN, with Löwdin's projections of the states", "program": "our DFT code", "known_error": "In our tests on 61 crystals, our DFT code and VASP agreed within 0.05 eV on a centre and 1 point on a share nine times in ten, but another choice of orbitals often changes a share by 10 to 60% of itself, and typically moves a centre by 0.1 eV, or by 0.3 for an early metal's d and 0.7 for a metal's p."}, "notes": ["Our DFT code projects the states on free atoms' orbitals, made orthogonal by Löwdin's method, and our own script averages over energy, so counts and shares are approximate.", "A shell's centre is the mean energy of the middle 80% of its filled states, over all its element's atoms, and its marks are the means around their 10% and 90% points. Its count includes its share of the bonds, so a formally empty shell has one too.", "What a shell has below the lowest energy that is counted, as in the 2s bands of N, O and F, is left out, so its count can be short.", "Energies are from the valence-band top, and states are counted down to −12 eV, or −17 for Ga 4s. A shell may have gaps between its marks, so its centre is a mean and needn't be a level. Weight in a distant band can pull a mark far out, and the centre too.", "The shares of the highest filled and the lowest empty state are means over any states that are degenerate with them. Those within 0.3 eV can differ, since a flatter band nearby can outweigh that state.", "The remaining notes are on the crystal's structure and ground state.", "The gap in r²SCAN is typically 20 to 30% too narrow, by our tests."], "caution": "Some of these results are doubtful; see the notes after them.", "structure": {"cell": {"a": 8.495}, "sites": [["Li", "8e", 0.171, 0.171, 0.171], ["Ga", "6c", 0.25, 0.5, 0], ["Si", "6d", 0.25, 0, 0.5], ["O", "24i", 0.0998, 0.3739, 0.6453], ["Cl", "2a", 0, 0, 0]], "relaxed_in": "r²SCAN", "starting_structure": "a calculated one from the Materials Project"}, "values": {"filled_shells": {"Ga 4s": {"electrons_per_atom": 0.5, "centre_eV": -5.65, "lower_mark_eV": -6.6, "upper_mark_eV": -3.2}, "Ga 4p": {"electrons_per_atom": 0.8, "centre_eV": -3.29, "lower_mark_eV": -5.0, "upper_mark_eV": -1.3}, "Si 3p": {"electrons_per_atom": 0.9, "centre_eV": -3.51, "lower_mark_eV": -5.1, "upper_mark_eV": -1.6}, "O 2p": {"electrons_per_atom": 5.1, "centre_eV": -2.03, "lower_mark_eV": -5.0, "upper_mark_eV": -0.3}, "Cl 3p": {"electrons_per_atom": 5.7, "centre_eV": -0.11, "lower_mark_eV": -0.6, "upper_mark_eV": 0.0}}, "shares_within_0.3_eV_of_the_valence_band_top_percent": {"O 2p": 53, "Cl 3p": 44, "the rest": 3}, "shares_within_0.3_eV_of_the_conduction_band_bottom_percent": {"Ga 4s": 20, "O 2p": 8, "Ga 4p": 1, "the rest": 71}, "shares_of_the_highest_filled_state_percent": {"O 2p": 97, "the rest": 2}, "shares_of_the_lowest_empty_state_percent": {"Ga 4s": 19, "O 2p": 6, "the rest": 75}}, "ground_state": {"method": "r²SCAN", "program": "our DFT code", "energy_above_hull_meV_per_atom": 5, "magnetic_order": "none"}, "notes_on_the_results": {"notes": ["The rest of the states lies in shells that aren't named, such as most elements' outer s, or in no orbital, as between the atoms. At the conduction-band bottom it is so large that the named shells are a poor description. Most metals' empty p shells aren't projected on, so their neighbours' counts and shares take in part of that weight."]}, "run_times": {"this_property": ["Our DFT code, r²SCAN single point with density of states (46 atoms, 3×3×3 k-mesh, 7×7×7 k-mesh for the density of states): 45 s on 16 vCPUs (AMD EPYC)."]}}